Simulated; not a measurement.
{"formula": "Na2YF6", "space_group": "P-62m", "property": "electric field gradients and quadrupole couplings", "method": {"name": "r²SCAN", "program": "dft", "known_error": "In our tests on 74 crystals, none a known magnet or with a U, 83 quadrupole couplings lay typically 10% from the measured ones, but small ones can be far off, and in four salts with nearly degenerate d orbitals Fe's Mössbauer splittings were mostly 1.6 to 3 times too large."}, "notes": ["The gradients are for atoms at rest. Vzz is the tensor's principal value of largest size. A coupling is the size of eQVzz/h, for the isotope's tabulated quadrupole moment Q (Stone, IAEA, INDC(NDS)-0833, 2021). A site's number counts its element's sites in the structure's order.", "The gradients are those of the magnetic state, whose order, uneven filling of the orbitals or slight distortion can give a site a gradient or an asymmetry that the structure's symmetry forbids. Where it makes a site's atoms differ, the largest is given. An NQR line leaves out the hyperfine field of that order, which would split it.", "The remaining notes are on the crystal's structure and ground state.", "r²SCAN can give a metal moments that are too large, or that the real one lacks, and can choose the wrong order."], "caution": "Some of these results are doubtful; see the notes after them.", "values": {"sites": {"Na": {"Vzz_1e21_V_per_m2": 0.88, "asymmetry": 0.0, "Vzz_axis": "along c", "isotope": "23Na", "quadrupole_coupling_size_MHz": 2.22, "highest_NQR_line_MHz": 1.11}, "Y": {"Vzz_1e21_V_per_m2": -1.1, "asymmetry": 0.0}, "F1": {"Vzz_1e21_V_per_m2": 1.46, "asymmetry": 0.51}, "F2": {"Vzz_1e21_V_per_m2": 8.74, "asymmetry": 0.25}}}, "structure": {"cell": {"a": 5.972, "c": 3.531}, "sites": [["Na", "2c", "1/3", "2/3", 0], ["Y", "1b", 0, 0, 0.5], ["F", "3f", 0.2508, 0, 0], ["F", "3g", 0.6223, 0, 0.5]], "relaxed_in": "r²SCAN", "starting_structure": "a calculated one from the Alexandria database"}, "ground_state": {"method": "r²SCAN", "program": "dft", "energy_above_hull_meV_per_atom": 70, "magnetic_order": "ferromagnetic", "kind_of_order_is_decided_in_this_method": false}, "notes_on_the_results": {"notes": ["At Y, F1 and F2, a coarser mesh of k-points may change the gradient by up to a quarter, or by 0.04 × 10²¹ V/m² where it is small.", "The remaining notes are on the crystal's structure and ground state.", "The magnetic order is undecided, since the lowest states are too close to rank with confidence.", "The crystal's carriers and moments are those of holes in its anions' p bands. A functional without exact exchange spreads such holes too far, and so can a hybrid on the same symmetric structure. A real crystal would probably trap them, on single anions or in bonds between two, and not be a magnetic metal."]}, "run_times": {"this_property": ["r²SCAN single point with electric field gradients, 2 runs (9 atoms, spin-polarised): 56 s (4,508 k-points) and 64 s (2,178 k-points) on 16 vCPUs (Intel Xeon)."]}}